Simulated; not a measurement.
{"formula": "C9H9N3O6", "space_group": "P-1", "property": "orbital make-up of the electronic states", "method": {"name": "r²SCAN+rVV10, with Löwdin's projections of the states", "program": "our DFT code", "known_error": "In our tests on 61 crystals, our DFT code and VASP agreed within 0.05 eV on a centre and 1 point on a share nine times in ten, but another choice of orbitals often changes a share by 10 to 60% of itself, and typically moves a centre by 0.1 eV, or by 0.3 for an early metal's d and 0.7 for a metal's p."}, "notes": ["Our DFT code projects the states on free atoms' orbitals, made orthogonal by Löwdin's method, and our own script averages over energy, so counts and shares are approximate.", "A shell's centre is the mean energy of the middle 80% of its filled states, over all its element's atoms, and its marks are the means around their 10% and 90% points. Its count includes its share of the bonds, so a formally empty shell has one too.", "What a shell has below the lowest energy that is counted, as in the 2s bands of N, O and F, is left out, so its count can be short.", "Energies are from the valence-band top, and states are counted down to −12 eV. A shell may have gaps between its marks, so its centre is a mean and needn't be a level. Weight in a distant band can pull a mark far out, and the centre too.", "The shares of the highest filled and the lowest empty state are means over any states that are degenerate with them. Those within 0.3 eV can differ, since a flatter band nearby can outweigh that state.", "The rest of the states lies in shells that aren't named, such as most elements' outer s, or in no orbital, as between the atoms.", "The remaining notes are on the crystal's structure and ground state.", "In a crystal of molecules, the gap in r²SCAN+rVV10 was typically 35 to 45% narrower than by G₀W₀ in our tests."], "structure": {"cell": {"a": 4.692, "b": 10.393, "c": 11.04, "alpha": 106.14, "beta": 95.36, "gamma": 99.3}, "sites": [["C", "2i", 0.0274, 0.301, 0.0917], ["C", "2i", 0.0667, 0.8268, 0.7096], ["C", "2i", 0.1649, 0.3826, 0.6916], ["C", "2i", 0.1804, 0.8832, 0.087], ["C", "2i", 0.1882, 0.2827, 0.307], ["C", "2i", 0.2275, 0.3449, 0.217], ["C", "2i", 0.2776, 0.0045, 0.6351], ["C", "2i", 0.3099, 0.4997, 0.6733], ["C", "2i", 0.4675, 0.5527, 0.1659], ["H", "2i", 0.1376, 0.8319, 0.1589], ["H", "2i", 0.1648, 0.9899, 0.1196], ["H", "2i", 0.2271, 0.044, 0.5562], ["H", "2i", 0.2608, 0.5535, 0.6061], ["H", "2i", 0.3052, 0.0851, 0.7253], ["H", "2i", 0.3358, 0.313, 0.396], ["H", "2i", 0.302, 0.5446, 0.088], ["H", "2i", 0.3933, 0.8735, 0.0577], ["H", "2i", 0.4726, 0.9605, 0.6255], ["O", "2i", 0.029, 0.899, 0.6284], ["O", "2i", 0.0424, 0.1769, 0.0239], ["O", "2i", 0.1225, 0.6257, 0.9394], ["O", "2i", 0.2016, 0.8049, 0.3624], ["O", "2i", 0.221, 0.6526, 0.4622], ["O", "2i", 0.2878, 0.8469, 0.7845], ["N", "2i", 0.1021, 0.6975, 0.3816], ["N", "2i", 0.3024, 0.3501, 0.79], ["N", "2i", 0.4514, 0.4587, 0.2348]], "relaxed_in": "r²SCAN+rVV10", "starting_structure": "a measured one from the Crystallography Open Database"}, "values": {"filled_shells": {"C 2p": {"electrons_per_atom": 2.5, "centre_eV": -4.69, "lower_mark_eV": -8.7, "upper_mark_eV": -0.6}, "H 1s": {"electrons_per_atom": 0.7, "centre_eV": -4.95, "lower_mark_eV": -9.2, "upper_mark_eV": -1.8}, "O 2p": {"electrons_per_atom": 4.4, "centre_eV": -3.11, "lower_mark_eV": -7.3, "upper_mark_eV": -0.6}, "N 2p": {"electrons_per_atom": 2.8, "centre_eV": -5.07, "lower_mark_eV": -9.2, "upper_mark_eV": -0.9}}, "shares_within_0.3_eV_of_the_valence_band_top_percent": {"C 2p": 59, "O 2p": 28, "N 2p": 11, "H 1s": 1, "the rest": 1}, "shares_within_0.3_eV_of_the_conduction_band_bottom_percent": {"O 2p": 40, "C 2p": 31, "N 2p": 26, "the rest": 3}, "shares_of_the_highest_filled_state_percent": {"C 2p": 68, "O 2p": 20, "N 2p": 11, "the rest": 1}, "shares_of_the_lowest_empty_state_percent": {"O 2p": 40, "C 2p": 30, "N 2p": 26, "the rest": 3}}, "ground_state": {"method": "r²SCAN+rVV10", "program": "our DFT code", "energy_above_hull_meV_per_atom": 393, "magnetic_order": "none"}, "notes_on_the_results": {"notes": ["The remaining notes are on the crystal's structure and ground state.", "Another structure of this formula, a measured one (COD 2206398) in space group Pc, made of separate C₆H₆O₄N₂ molecules, lies 245 meV per atom below the crystal."]}, "run_times": {"this_property": ["Our DFT code, r²SCAN+rVV10 single point with density of states (54 atoms, 54 k-points, 432-point k-mesh for the density of states): 2.5 min on 16 vCPUs (Intel Xeon)."]}}